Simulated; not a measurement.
{"formula": "LaCo2As2", "space_group": "I4/mmm", "property": "optical response and colour of a metal", "method": {"name": "r²SCAN", "program": "dft", "known_error": "In our tests on 21 metals, its reflectance near 633 nm missed the measured one by 4 percentage points in the median, but by 19 to 28 in copper, TiN and AuAl₂, and in an earlier test by 38 in VN."}, "notes": ["The spectrum is that of independent particles, without local fields or spin–orbit coupling. The free electrons' damping isn't calculated, but taken as 0.1 eV. The transitions between bands are smeared by 0.1 eV, and their lifetimes, which would smooth peaks and dips, are left out.", "A reflectance is a flat surface's at normal incidence, and the colour is that of its mirror reflection in daylight. They and ε are means over polarisations. The film is free-standing and has that mean ε, and the sunlight is AM1.5G. The sphere is far smaller than the wavelength, and a value for a range is a mean over photon energy.", "These are the figures of the magnetic order that is given, and can change much with that order. The plasma energy and colour can be far off if the moments are false. r²SCAN misplaces the f levels of La, so the transitions from or to them are unreliable.", "The lowest plasmon is taken as the first energy at which ε₁ rises through zero with an ε₂ under 2, or under 5 if that zero is sharp. The strongest peak of energy loss can lie far higher. Over 8 eV ε₁ often grazes zero, so the plasmon can be many eV wide, and another zero could have counted. Its energy hasn't been tested against measurement.", "The remaining notes are on the crystal's structure and ground state.", "r²SCAN puts the magnetic metals Cr, Fe and Co too low in energy beside many of their compounds, so one that has been made can seem unstable, most of all where that element is among its competing phases.", "r²SCAN can give a metal moments that are too large, or that the real one lacks, and can choose the wrong order."], "caution": "The crystal's structure or ground state is in some doubt; see the notes after the results.", "structure": {"cell": {"a": 4.075, "c": 10.39}, "sites": [["La", "2a", 0, 0, 0], ["Co", "4d", 0, 0.5, 0.25], ["As", "4e", 0, 0, 0.359]], "relaxed_in": "r²SCAN", "starting_structure": "a calculated one from the Materials Project"}, "values": {"unscreened_plasma_energy_of_free_electrons_eV": 3.98, "least_unscreened_plasma_energy_over_polarisations_eV": 3.69, "polarisation_of_plasmon_and_onset": "along c", "lowest_plasmon_eV": 16.59, "interband_onset_eV": null, "reflectance_percent": {"450 nm": 43, "550 nm": 42, "633 nm": 44, "650 nm": 45}, "permittivity_at_633_nm": {"ε1": 3.2, "ε2": 14}, "interband_ε2": {"0.5 eV": 33, "0.75 eV": 33, "1 eV": 24, "1.25 eV": 18, "1.5 eV": 16, "2 eV": 13, "3 eV": 9.9, "5 eV": 12}, "colour_CIELAB": {"L*": 71, "a*": 1, "b*": 0, "C*": 1}, "sunlight_absorbed_by_an_opaque_piece_percent": 49, "daylight_through_a_10_nm_film_percent": 33, "width_of_hyperbolic_range_eV": 0.0, "absorption_of_a_small_sphere_in_water_um2_per_um3": {"400 to 700 nm": 18, "700 to 1350 nm": 7.2}, "mean_interband_ε2_from_800_to_2500_nm": 25}, "ground_state": {"method": "r²SCAN", "program": "dft", "energy_above_hull_meV_per_atom": 59, "magnetic_order": "ferromagnetic"}, "notes_on_the_results": {"notes": ["The free electrons' plasma energy is 3.98 eV (3.7 across c and 4.5 along c). The plasmon is given for light polarised along c, where the crystal conducts best. That polarisation's ε₁ first rises through zero at 1.98 eV, but with an ε₂ of 7.7 that is too damped to count as a plasmon. The lowest zero that is sharp, or has little loss, is the plasmon at 16.59 eV.", "Up to 8 eV, the mean ε₂ of the transitions between bands has local peaks of 35 at 0.6 eV, 13 at 4.8 eV and 11 at 6.4 eV. For light polarised along c, the ε₂ of the transitions between bands is already over 1 at 0.3 eV, the lowest energy that is looked at, so no onset is given. A clear window, in which it stays under 1 just above the plasmon, is looked for only where the plasmon lies under 5 eV.", "At 633 nm, by axis, ε is 5.0 + 17i across c and −0.37 + 7.7i along c. Depending on the polarisation, it reflects 46% across c and 39% along c, a contrast of 8 points by the unrounded values.", "Between 0.5 and 5 eV, a small sphere of it in water absorbs with its most prominent peak at 3.46 eV, where its cross-section for each volume is 31 μm² per μm³ and ε is 0.76 + 7.6i for the polarisation that absorbs most. By 5 eV that cross-section has risen further, to 41. The sphere's plasmon needs ε₁ near −3.5 and a small ε₂.", "From 4.89 eV to 6.53 eV, ε₁ is negative for one polarisation and positive for another, and that is the widest of several such stretches. But to count as hyperbolic it has to be larger in size than ε₂ in both, and no such range is 0.05 eV wide. Within that stretch it comes nearest at 6.28 eV, where ε is 2.9 + 10i across c and −4.0 + 10i along c.", "The remaining notes are on the crystal's structure and ground state.", "Learned potentials relaxed some other structures of this formula and put them higher, and DFT didn't calculate them, so one may still be lower."]}, "run_times": {"this_property": ["r²SCAN single point with independent-particle optics (5 atoms, 972 k-points, 49 empty bands, spin-polarised): 22 min on 4 vCPUs (AMD EPYC)."]}}